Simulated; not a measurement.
{"formula": "MgGa2O4", "space_group": "Imma", "property": "relaxed structure and formation energy", "method": {"name": "r²SCAN", "program": "dft", "known_error": "On oxides and halides in our tests, it missed measured formation enthalpies by 0.07 eV per atom and volumes by 1% on average. Its competing phases and elements may have used any of our builds. Put on one zero, their energies agreed within 0.13 meV per atom in nine of ten, but about one magnetic run in fifty ended in another state."}, "notes": ["A learned potential took the relaxation's first steps, and DFT finished it. No distortion of lower symmetry was looked for, except any that an order of spins or orbitals brings, so the crystal may be unstable against one.", "The hull is built from a list of measured and predicted phases of these elements, in the same method. Most of those were relaxed by a learned potential and then loosely by DFT, which in a few left the potential's cell as it was.", "A label such as Ga1 counts that element's sites, in the structure's order.", "The formation energy is relative to hcp Mg, α-Ga and O₂ molecules.", "The relaxed crystal is itself among the listed phases, one from the Materials Project.", "The gap in r²SCAN is typically 20 to 30% too narrow, by our tests."], "structure": {"cell": {"a": 5.814, "b": 5.898, "c": 8.241}, "sites": [["Mg", "4c", 0.25, 0.25, 0.25], ["Ga", "4a", 0, 0, 0], ["Ga", "4e", 0, 0.25, 0.6347], ["O", "8h", 0, 0.009, 0.2375], ["O", "8i", 0.2359, 0.25, 0.0003]], "relaxed_in": "r²SCAN", "before_relaxation": {"source": "a calculated one from the Materials Project", "space_group": "Imma", "cell": {"a": 5.822, "b": 5.906, "c": 8.253}, "sites": [["Mg", "4c", 0.25, 0.25, 0.25], ["Ga", "4a", 0, 0, 0], ["Ga", "4e", 0, 0.25, 0.6343], ["O", "8h", 0, 0.0094, 0.2377], ["O", "8i", 0.2358, 0.25, 0.0006]]}}, "values": {"formation_energy_eV_per_atom": -2.387, "energy_above_hull_meV_per_atom": 6, "cohesive_energy_eV_per_atom": 5.07, "band_gap_eV": 3.45, "gap_is_direct": true, "least_direct_gap_eV": 3.45, "density_g_per_cm3": 5.35, "volume_Å3_per_atom": 10.09, "magnetic_order": "none", "dimensions_of_bonding": 3, "is_polar": false, "nearest_neighbours_Å": {"Ga–O": 1.86, "Mg–O": 2.04}, "neighbours": {"Mg": "6 O (4 at 2.04 and 2 at 2.06 Å) [MgO₆ octahedron, angles 85 to 95°]", "Ga1": "6 O (2 at 1.96 and 4 at 2.01 Å) [GaO₆ octahedron, angles 86 to 94°]", "Ga2": "4 O (2 at 1.86 and 2 at 1.90 Å) [GaO₄ tetrahedron]", "O1": "2 Ga at 1.86 and 1.96 Å and 2 Mg at 2.04 Å", "O2": "3 Ga (1 at 1.90 and 2 at 2.01 Å) and 1 Mg at 2.06 Å"}, "shortest_distances_of_other_pairs_Å": {"Mg–Mg": 2.91, "Mg–Ga": 2.92, "Ga–Ga": 2.95}, "lowest_mixture_of_other_formulas": [{"formula": "Ga2O3", "space_group": "C2/m", "share_of_atoms": 0.714, "formation_energy_eV_per_atom": -2.087, "structure_is_from": "the Materials Project"}, {"formula": "MgO", "space_group": "Fm-3m", "share_of_atoms": 0.286, "formation_energy_eV_per_atom": -2.973, "structure_is_from": "the Materials Project"}], "energy_above_that_mixture_meV_per_atom": -46}, "measured": ["Measured on MgGa2O4 (spinel, Fd-3m): density 5.298 g/cm³ (X-ray density).", "Measured on MgGa2O4 (inverse spinel, Fd-3m): density 5.33 g/cm³."], "notes_on_the_results": {"notes": ["Through its 6 O, Mg shares edges with 2 Mg and 4 Ga, and corners with 6 Ga. Through its 6 O, Ga1 shares edges with 4 Mg and 2 Ga, and corners with 6 Ga (Ga–O–Ga 123°). Through its 4 O, Ga2 shares corners with 6 Mg and 6 Ga (Ga–O–Ga 123°).", "The crystal lies 6 meV per atom above another structure of this formula, one from OQMD in space group P4_122. That structure has a formation energy of −2.393 eV per atom and 10.1 Å³ per atom, and is listed with 28 atoms in its primitive cell. On its own mesh of k-points, that structure's gap is 3.7 eV in r²SCAN.", "No moments survive from a start with parallel spins.", "The band gap is direct, at Γ."]}, "run_times": {"relaxation_and_ground_state": ["r²SCAN single point, 2 runs (14 atoms): 10 s (4×4×4 k-mesh, spin-polarised) and 14 s (300 k-points) on 4 vCPUs (Intel Xeon).", "r²SCAN relaxation (14 atoms, 4×4×4 k-mesh, 5 steps): 7 s on 4 vCPUs (AMD EPYC).", "r²SCAN single point with band energies, 2 runs (14 atoms, 4×4×4 k-mesh): 17 s (bands at 93 k-points) and 20 s (bands at 11 k-points) on 4 vCPUs (Intel Xeon Platinum 8488C).", "Together these used 4.5 vCPU-minutes."]}}